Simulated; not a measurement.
{"formula": "YMn2Ga5", "space_group": "I4/mmm", "property": "magnetic ground state among collinear orders", "method": {"name": "r²SCAN", "program": "dft", "known_error": "On metals of V to Ni other than oxides and halides in our tests, it told rightly whether a magnet has a net moment or is an antiferromagnet in 82 of 96, made strong magnets' net moments 14% too large on average, and gave moments to 13 of 22 that have no magnetic order. Its competing phases and elements may have used any of our builds. Put on one zero, their energies agreed within 0.13 meV per atom in nine of ten, but about one magnetic run in fifty ended in another state."}, "notes": ["The moments are spins alone, and a site's is that within a sphere whose radius is about 0.4 of its atom's shortest bond.", "A label such as Ga2 counts that element's sites, in the structure's order.", "Plain r²SCAN's moments in the antiferromagnetic metals that we tested were about right where the measured ones are large, but 1 to 2 μB too high where those are about 2 μB or less. Plain r²SCAN also gives moments, small or large, to many metals that have no magnetic order."], "caution": "Some of these results are doubtful; see the notes after them.", "values": {"magnetic_order": "antiferromagnetic", "kind_of_order_is_decided_in_this_method": true, "net_moment_μB_per_formula_unit": 0.0, "site_moments_μB": {"Mn": [3.47, -3.47], "Ga2": [0.07, -0.07]}, "list_of_orders": [{"order": "the ground state's order (spins opposed in none of the Mn–Mn pairs at 2.90 Å, none at 4.09 Å and all at 7.74 Å)", "energy_meV_per_magnetic_atom": -14.3}, {"order": "parallel spins", "energy_meV_per_magnetic_atom": 0}, {"order": "spins opposed in 1/4 of the Mn–Mn pairs at 2.90 Å, half at 4.09 Å and none at 7.74 Å", "energy_meV_per_magnetic_atom": 42}, {"order": "spins opposed in half of the Mn–Mn pairs at 2.90 Å, half at 4.09 Å and all at 7.74 Å", "energy_meV_per_magnetic_atom": 85}, {"order": "spins opposed in all of the Mn–Mn pairs at 2.90 Å, none at 4.09 Å and none at 7.74 Å", "energy_meV_per_magnetic_atom": 148}]}, "structure": {"cell": {"a": 4.089, "c": 15.967}, "sites": [["Y", "2a", 0, 0, 0], ["Mn", "4e", 0, 0, 0.2418], ["Ga", "2b", 0, 0, 0.5], ["Ga", "8g", 0, 0.5, 0.141]], "relaxed_in": "r²SCAN", "starting_structure": "a calculated one from the Alexandria database"}, "ground_state": {"method": "r²SCAN", "program": "dft", "energy_above_hull_meV_per_atom": 54}, "notes_on_the_results": {"notes": ["By their coarse meshes of k-points, the list's energies can be several meV off.", "Spins are parallel out to 6.47 Å, and opposed in all of the Mn–Mn pairs at 7.72 Å and in none at 8.18 Å. The spins form alternating (001) layers, 8.0 Å apart.", "This is the lowest state found from nine collinear starts. The list's distances and energies, per Mn, are from rougher runs with fewer k-points, on the structure relaxed from parallel spins. With the two compared states relaxed and with the full k-points, this state lies 14.2 meV per Mn below parallel spins. The list leaves out further states, from +91 up."]}}